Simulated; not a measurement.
{"formula": "Ca3Pd2Ga4", "space_group": "C2/m", "property": "optical response and colour of a metal", "method": {"name": "r²SCAN", "program": "dft", "known_error": "In our tests on 21 metals, its reflectance near 633 nm missed the measured one by 4 percentage points in the median, but by 19 to 28 in copper, TiN and AuAl₂, and in an earlier test by 38 in VN."}, "notes": ["The spectrum is that of independent particles, without local fields or spin–orbit coupling. The free electrons' damping isn't calculated, but taken as 0.1 eV. The transitions between bands are smeared by 0.1 eV, and their lifetimes, which would smooth peaks and dips, are left out.", "A reflectance is a flat surface's at normal incidence, and the colour is that of its mirror reflection in daylight. They and ε are means over polarisations. The film is free-standing and has that mean ε, and the sunlight is AM1.5G. The sphere is far smaller than the wavelength, and a value for a range is a mean over photon energy.", "The lowest plasmon is taken as the first energy at which ε₁ rises through zero with an ε₂ under 2, or under 5 if that zero is sharp. The strongest peak of energy loss can lie far higher. Over 8 eV ε₁ often grazes zero, so the plasmon can be many eV wide, and another zero could have counted. Its energy hasn't been tested against measurement."], "structure": {"cell": {"a": 10.842, "b": 4.353, "c": 8.537, "beta": 105.87}, "sites": [["Ca", "2a", 0, 0, 0], ["Ca", "4i", 0.3785, 0, 0.3052], ["Pd", "4i", 0.3176, 0, 0.6531], ["Ga", "4i", 0.103, 0, 0.4231], ["Ga", "4i", 0.2723, 0, 0.9288]], "relaxed_in": "r²SCAN", "starting_structure": "a calculated one from the Alexandria database"}, "values": {"unscreened_plasma_energy_of_free_electrons_eV": 3.36, "least_unscreened_plasma_energy_over_polarisations_eV": 2.7, "polarisation_of_plasmon_and_onset": "in the direction in which the crystal conducts best", "lowest_plasmon_eV": 12.54, "interband_onset_eV": null, "reflectance_percent": {"450 nm": 60, "550 nm": 62, "633 nm": 62, "650 nm": 62}, "permittivity_at_633_nm": {"ε1": -7.7, "ε2": 16}, "interband_ε2": {"0.5 eV": 71, "0.75 eV": 50, "1 eV": 43, "1.25 eV": 29, "1.5 eV": 23, "2 eV": 15, "3 eV": 6.5, "5 eV": 5.0}, "plasmonic_quality_−ε1/ε2_at_633_nm": 0.48, "colour_CIELAB": {"L*": 83, "a*": -2, "b*": 2, "C*": 3}, "sunlight_absorbed_by_an_opaque_piece_percent": 37, "daylight_through_a_10_nm_film_percent": 30, "width_of_hyperbolic_range_eV": 0.0, "absorption_of_a_small_sphere_in_water_um2_per_um3": {"400 to 700 nm": 25, "700 to 1350 nm": 5.2}, "mean_interband_ε2_from_800_to_2500_nm": 41}, "ground_state": {"method": "r²SCAN", "program": "dft", "energy_above_hull_meV_per_atom": 36, "magnetic_order": "none"}, "notes_on_the_results": {"notes": ["The free electrons' plasma energy is 3.36 eV (4.0 along b, 3.2 at 28° from c and 2.7 at 44° from a). The plasmon is given for light polarised in the direction in which the crystal conducts best. With the transitions between bands, the lowest plasmon lies at 12.54 eV, where that polarisation's ε₁ rises through zero and ε₂, with the free electrons' part, is 0.62.", "For light polarised in the direction in which the crystal conducts best, the ε₂ of the transitions between bands is already over 1 at 0.3 eV, the lowest energy that is looked at, so no onset is given. A clear window, in which it stays under 1 just above the plasmon, is looked for only where the plasmon lies under 5 eV.", "At 633 nm, by axis, ε is −12 + 17i along b, −11 + 15i at 32° from a and −0.02 + 16i at 48° from c. Depending on the polarisation, the reflectance runs from 50 to 68%, a contrast of 18 points.", "The absorption of a small sphere of it in water has no strong, clear peak between 0.5 and 5 eV, but rises to 81 μm² per μm³ by 5 eV. The sphere's plasmon needs ε₁ near −3.5 and a small ε₂.", "From 3.43 eV to 5.20 eV, ε₁ is negative for one polarisation and positive for another, and that is the widest of several such stretches. But to count as hyperbolic it has to be larger in size than ε₂ in both, and no such range is 0.05 eV wide. Within that stretch it comes nearest at 3.88 eV, where ε is −2.1 + 5.6i along b and 1.5 + 5.7i at 5° from a."]}, "run_times": {"this_property": ["r²SCAN single point with independent-particle optics (9 atoms, 375 k-points, 141 bands, k·p interpolation between the k-points): 50 s on 16 vCPUs (AMD EPYC)."]}}